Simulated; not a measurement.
{"formula": "Zr2WZn", "space_group": "P4/mmm", "property": "orbital make-up of the electronic states", "method": {"name": "r²SCAN, with Löwdin's projections of the states", "program": "our DFT code", "known_error": "In our tests on 61 crystals, our DFT code and VASP agreed within 0.05 eV on a centre and 1 point on a share nine times in ten, but another choice of orbitals often changes a share by 10 to 60% of itself, and typically moves a centre by 0.1 eV, or by 0.3 for an early metal's d and 0.7 for a metal's p."}, "notes": ["Our DFT code projects the states on free atoms' orbitals, made orthogonal by Löwdin's method, and our own script averages over energy, so counts and shares are approximate.", "A shell's centre is the mean energy of the middle 80% of its filled states, over all its element's atoms, and its marks are the means around their 10% and 90% points. Its count includes its share of the bonds, so a formally empty shell has one too.", "In our tests against measurement (in arXiv:1505.05245 and arXiv:2007.11150), r²SCAN put the d states of Zn and Cd 1.6 to 3.2 eV too high.", "Energies are from the Fermi level, and states are counted down to −17 eV. A shell may have gaps between its marks, so its centre is a mean and needn't be a level. Weight in a distant band can pull a mark far out, and the centre too.", "Densities of states are of both spins, and are converged to about 5%, except beside narrow peaks and in dips. Those at the Fermi level are averaged over about 0.1 eV, so beside a steep edge they take in its tail.", "The rest of the states lies in shells that aren't named, such as most elements' outer s, or in no orbital, as between the atoms. Most metals' empty p shells aren't projected on, so their neighbours' counts and shares take in part of that weight.", "These states are calculated without spin–orbit coupling, which would split W 5d."], "structure": {"cell": {"a": 3.399, "c": 6.492}, "sites": [["Zr", "2g", 0, 0, 0.2423], ["W", "1c", 0.5, 0.5, 0], ["Zn", "1d", 0.5, 0.5, 0.5]], "relaxed_in": "r²SCAN", "starting_structure": "a calculated one from the Alexandria database"}, "values": {"filled_shells": {"Zr 4d": {"electrons_per_atom": 3.3, "centre_eV": -1.71, "lower_mark_eV": -4.0, "upper_mark_eV": -0.3}, "W 5d": {"electrons_per_atom": 5.1, "centre_eV": -1.53, "lower_mark_eV": -3.1, "upper_mark_eV": -0.4}, "Zn 3d": {"electrons_per_atom": 9.9, "centre_eV": -7.11, "lower_mark_eV": -7.2, "upper_mark_eV": -7.0}}, "states_at_the_fermi_level_per_eV_per_atom": 0.83, "mean_states_per_eV_per_atom_in_ranges_from_the_fermi_level": {"−1.5 to 0 eV": 1.15, "−0.3 to 0 eV": 0.97, "0 to 0.3 eV": 0.72, "0 to 1.5 eV": 0.49}, "shares_at_the_fermi_level_percent": {"Zr 4d": 50, "W 5d": 26, "Zn 3d": 1, "the rest": 24}, "states_at_the_fermi_level_per_eV_per_atom_of_its_element": {"Zr 4d": 0.83, "W 5d": 0.87, "Zn 3d": 0.018}}, "ground_state": {"method": "r²SCAN", "program": "our DFT code", "energy_above_hull_meV_per_atom": 131, "magnetic_order": "none"}, "notes_on_the_results": {"notes": ["Within 1.5 eV of the Fermi level the density of states, per eV and atom and averaged over about 0.1 eV, is highest (1.41) at −1.05 eV. It stays above half of that from −1.88 to +0.18 eV, which reaches beyond those 1.5 eV. Within 1.5 eV of the Fermi level it is lowest (0.21) at +0.90 eV."]}, "run_times": {"this_property": ["Our DFT code, r²SCAN single point with density of states (4 atoms, 726 k-points, 3,610-point k-mesh for the density of states): 39 s on 4 vCPUs (Intel Xeon)."]}}